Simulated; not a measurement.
{"formula": "Ta4Ni5Sn5", "space_group": "I-4", "property": "Mössbauer parameters", "of": {"nucleus": "119Sn"}, "method": {"name": "r²SCAN", "program": "dft", "known_error": "In our tests its isomer shifts missed 27 measured ones by 0.12 mm/s on average, and its splittings were typically a quarter off, and too large for tin(II)."}, "notes": ["The parameters are for atoms at rest. Velocities are for the γ ray of 23.87 keV. The splitting has the sign of eQVzz, for the excited level's tabulated quadrupole moment Q of −132 mb (Stone, IAEA, INDC(NDS)-0833, 2021). A site's number counts its element's sites in the structure's order.", "The isomer shift is against CaSnO₃ or SnO₂, from the density at the nucleus by a straight line that is fitted to the measured shifts of 27 sites. How well it ranks similar crystals hasn't been tested.", "Spin–orbit coupling is left out, which can move the gradients at and beside Ta and Sn. In our tests it moved some heavy elements' by next to nothing, and Bi's in Bi₂Se₃ by over half.", "Where the asymmetry is near 1, the signs and Vzz's axis say little.", "The remaining notes are on the crystal's structure and ground state.", "In an intermetallic compound, boride, carbide or silicide of a transition metal, the gap in r²SCAN can be too wide as well as too narrow."], "values": {"sites": {"Sn1": {"isomer_shift_mm_per_s": 1.56, "quadrupole_splitting_mm_per_s": -1.5, "Vzz_1e21_V_per_m2": 18.1, "asymmetry": 0, "Vzz_axis": "along c"}, "Sn2": {"isomer_shift_mm_per_s": 1.51, "quadrupole_splitting_mm_per_s": -1.04, "Vzz_1e21_V_per_m2": 11.0, "asymmetry": 0.93, "Vzz_axis": "at 62° to its shortest bond (to Ni)"}}, "mean_isomer_shift_mm_per_s": 1.52}, "structure": {"cell": {"a": 9.344, "c": 5.94}, "sites": [["Ta", "8g", 0.0981, 0.1995, 0.2542], ["Ni", "2a", 0, 0, 0], ["Ni", "8g", 0.1078, 0.7136, 0.4771], ["Sn", "2c", 0, 0.5, 0.25], ["Sn", "8g", 0.0898, 0.2192, 0.7566]], "relaxed_in": "r²SCAN", "starting_structure": "a calculated one from the Open Quantum Materials Database"}, "ground_state": {"method": "r²SCAN", "program": "dft", "energy_above_hull_meV_per_atom": 0, "magnetic_order": "none"}, "notes_on_the_results": {"notes": ["By Löwdin's projections, Sn1's valence shell holds 1.41 s and 3.07 p electrons, of which the p orbital along the axis of Vzz holds 0.90 electrons, and the two across it 1.09 each on average; Sn2's valence shell holds 1.39 s and 3.11 p electrons, of which the p orbital along the axis of Vzz holds 0.97 electrons, and the two across it 1.07 each on average. These counts move charge from anions to cations, so they compare only between sites with like neighbours, and to about 0.03 electron. In our tests an imbalance of under 0.2 electron followed the gradient poorly. In a few test crystals an s electron was worth about +3.6 mm/s of shift, and a p electron −0.4."]}, "run_times": {"this_property": ["r²SCAN single point with electric field gradients (14 atoms, 160 k-points): 52 s on 4 vCPUs (AMD EPYC).", "r²SCAN single point (14 atoms, 160 k-points): 56 s on 4 vCPUs (AMD EPYC).", "Together these used 7.2 vCPU-minutes."]}}